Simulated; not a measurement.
{"formula": "WO3", "space_group": "P2_1/c", "property": "vacancy", "of": {"defect": "O vacancy", "site": ["O", "4e", 0.2134, 0.0106, 0.9951], "charge": 0}, "method": {"name": "r²SCAN supercell, relaxed in a fixed cell", "program": "dft", "known_error": "In 25 pure metals the vacancy's energy was 0.3 eV from the measured one on average and up to 1.1 eV off, and O's in twelve oxides 0.8 eV and up to 1.9; no alloy or metallic compound was checked, and of magnetic compounds only two oxides, whose O vacancies were 0.3 and 0.9 eV too high."}, "notes": ["It is in a supercell of 64 atoms that repeats every 10.5 Å.", "In the compound the chemical potential of O is at most its element's, and wherever it is lower, the vacancy costs less by as much.", "This functional tends to spread electrons that may really be localised, with a distortion and a deep level, and no starting structure was made to localise a single one.", "Only the neutral defect was calculated, though in a crystal with a gap a charged one may cost less.", "An element's sites are numbered in the order in which the structure lists them.", "The values leave out spin–orbit coupling.", "The remaining notes are on the crystal's structure and ground state.", "The gap in r²SCAN is typically 20 to 30% too narrow, by our tests."], "caution": "Some of these results are doubtful; see the notes after them.", "values": {"formation_energy_with_its_atom_put_in_its_element_eV": 3.59, "the_same_with_no_atom_moved_eV": 5.69, "element_as": "O₂ molecules", "change_of_net_moment_muB": 0.0}, "structure": {"cell": {"a": 7.341, "b": 7.554, "c": 10.603, "beta": 133.12}, "sites": [["W", "4e", 0.0331, 0.0301, 0.2807], ["W", "4e", 0.4688, 0.5255, 0.7168], ["O", "4e", 0.0229, 0.2406, 0.7353], ["O", "4e", 0.2134, 0.0106, 0.9951], ["O", "4e", 0.2238, 0.0355, 0.5055], ["O", "4e", 0.2787, 0.5339, 0.2787], ["O", "4e", 0.2801, 0.5336, 0.7807], ["O", "4e", 0.5026, 0.7405, 0.2206]], "relaxed_in": "r²SCAN", "starting_structure": "a measured one from the Crystallography Open Database"}, "ground_state": {"method": "r²SCAN", "program": "dft", "energy_above_hull_meV_per_atom": 0, "magnetic_order": "none"}, "notes_on_the_results": {"notes": ["Of the sites that DFT relaxed, the cheapest is O2.", "Relaxing moves the nearest atom, W, by 0.59 Å outwards. The only distance that shortens by 0.4 Å or more, to under 3.6 Å, is O–W, from 2.16 to 1.75 Å.", "The crystal's gap in r²SCAN is 2.04 eV, and the vacancy leaves 2.0 electrons in the conduction band or near it. Electrons or holes crowd the band of so small a cell, and an estimate of that, 0.34 eV, has been taken off the energy. Even so, the vacancy's energy can lie 0.5 eV from a lone one's.", "A learned potential (PET-OMat) gave DFT its first guesses, and found no other low minimum by pushing the atoms around this vacancy. From the undistorted crystal, DFT reached the same energy. Also relaxed: O3, 0.07 eV higher (its largest move is W's 0.58 Å, its shortest new contact is O–W at 1.75 Å and its highest filled level lies about 2.2 eV above the valence band); O1, 0.12 eV higher (its largest move is O's 0.63 Å and its highest filled level lies about 2.1 eV above the valence band); O6, 0.19 eV higher (its largest move is O's 0.56 Å and its highest filled level lies about 2.1 eV above the valence band); O4, 0.69 eV higher; O5, 0.73 eV higher."]}, "run_times": {"this_property": ["The learned potential PET-OMat, relaxations of a supercell with a vacancy (63 atoms, 6 defect positions): 3.0 min on 16 vCPUs (Intel Xeon).", "r²SCAN relaxation in a fixed cell, 13 runs (8 k-points): from 28 s (63 atoms, 6 steps) to 52 s (63 atoms, 14 steps) on 16 vCPUs (AMD EPYC), summing to 8.8 min.", "r²SCAN single point, 34 runs (63 atoms): from 11 s (8 k-points) to 36 s (8 k-points, spin-polarised) on 16 vCPUs, summing to 14 min.", "r²SCAN single point, 4 runs: from 13 s (32 atoms, 16 k-points) to 2.5 min (63 atoms, 8 k-points, spin-polarised) on 4 vCPUs, summing to 4.3 min.", "Together these used 7.2 vCPU-hours.", "Its runs, timed or not, include those on the perfect crystal, but not any shared ones behind its element's energy."]}}